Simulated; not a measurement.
{"formula": "Pt", "space_group": "Fm-3m", "property": "the elastic constants, and the bulk, shear and Young's moduli", "method": {"name": "small strains, starting from the crystal as relaxed in LDA", "program": "our DFT code", "run_in": "LDA", "as_run": ["Our DFT code strained the relaxed crystal, in LDA."], "in_general": "The cell is strained slightly along each independent direction, its atoms are relaxed, and the elastic constants are read from the stresses, in the ground state's own method and magnetic order. The moduli are Hill's means for a dense polycrystal at 0 K. They say how a perfect crystal gives at first, and nothing of when it yields or breaks. Our DFT code, VASP or ABINIT gives the forces and stresses, and our own scripts fit the constants to them. Outside our DFT code they also relax the atoms, and they correct VASP's stress for its cutoff."}, "notes": ["Our DFT code strained the relaxed crystal, in LDA."], "values": {"bulk_modulus_in_GPa": 308, "shear_modulus_in_GPa": 67, "Young's_modulus_in_GPa": 186}, "structure": {"cell": {"a": 3.894}, "sites": [["Pt", "4a", 0, 0, 0]], "relaxed_in": "LDA", "starting_structure": "a measured one from the Crystallography Open Database"}, "notes_on_the_results": {"notes": ["Elastic constants in GPa (atoms relaxed under strains of about 2%): C₁₁ = 380, C₁₂ = 272, C₄₄ = 76.7.", "A polycrystal, by Hill's mean: bulk modulus 308 GPa, shear modulus 66.6 GPa, Young's modulus 186 GPa, Poisson's ratio 0.40."]}, "run_times": {"this_calculation": ["Our DFT code, LDA relaxation in a fixed cell for the elastic constants, 2 runs (1 atom, 30×30×30 k-mesh, 1 step): 7 to 9 s each on 4 vCPUs (AMD EPYC)."]}}